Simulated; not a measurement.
{"formula": "FeAl2O4", "space_group": "Imma", "property": "magnetic ground state among collinear orders", "method": {"name": "r²SCAN+U (U = 2.5 eV on Fe)", "program": "dft", "known_error": "On oxides and halides with a U in our tests, it told rightly whether a magnet has a net moment or is an antiferromagnet in 158 of 184, missed measured ordered moments by 0.3 μB on average, and gave an order to 10 of 11 that really have none. Its competing phases and elements may have used any of our builds. Put on one zero, their energies agreed within 0.13 meV per atom in nine of ten, but about one magnetic run in fifty ended in another state."}, "notes": ["The moments are spins alone, and a site's is that within a sphere whose radius is about 0.4 of its atom's shortest bond.", "A label such as O2 counts that element's sites, in the structure's order.", "In our tests on oxides, the gap in r²SCAN with a U missed measured ones by 0.5 eV on average, and was about as often too wide as too narrow."], "caution": "Some of these results are doubtful; see the notes after them.", "structure": {"cell": {"a": 5.63, "b": 5.813, "c": 8.232}, "sites": [["Fe", "4c", 0.25, 0.25, 0.25], ["Al", "4a", 0, 0, 0], ["Al", "4e", 0, 0.25, 0.6355], ["O", "8h", 0, 0.0087, 0.7691], ["O", "8i", 0.2354, 0.25, 0.9924]], "relaxed_in": "r²SCAN+U (U = 2.5 eV on Fe)", "starting_structure": "a calculated one from the Alexandria database"}, "values": {"magnetic_order": "antiferromagnetic", "kind_of_order_is_decided_in_this_method": true, "net_moment_μB_per_formula_unit": 0.0, "site_moments_μB": {"Fe": [3.41, -3.41], "O2": [0.03, -0.03]}, "list_of_orders": [{"order": "the ground state's order (spins opposed in all of the Fe–Fe pairs at 2.83 Å, none at 5.03 Å, all at 5.77 Å and none at 5.81 Å)", "energy_meV_per_magnetic_atom": -33}, {"order": "spins opposed in all of the Fe–Fe pairs at 2.83 Å, half at 5.03 Å, half at 5.77 Å and all at 5.81 Å", "energy_meV_per_magnetic_atom": -31}, {"order": "spins opposed in all of the Fe–Fe pairs at 2.83 Å, all at 5.03 Å, none at 5.77 Å and none at 5.81 Å", "energy_meV_per_magnetic_atom": -28}, {"order": "spins opposed in half of the Fe–Fe pairs at 2.83 Å, half at 5.03 Å, half at 5.77 Å and all at 5.81 Å", "energy_meV_per_magnetic_atom": -19.2}, {"order": "parallel spins", "energy_meV_per_magnetic_atom": 0}]}, "ground_state": {"method": "r²SCAN+U", "program": "dft", "energy_above_hull_meV_per_atom": 73}, "notes_on_the_results": {"notes": ["By their coarse meshes of k-points, the list's energies can be several meV off.", "The crystal lies 73 meV per atom above another structure of this formula, one from the Materials Project in space group I4_1/amd.", "The lowest calculated mixture of competing phases rests on the fitted energy of Fe, with which that metal's compounds are usually off by 0.1 eV for each of its atoms, and seldom by over 0.3. Alloys and other metal-rich compounds of Fe are left out in r²SCAN+U, and one of them might lower the mixture.", "Spins are opposed in all of the Fe–Fe pairs at 2.82 Å. The spins form alternating (100) layers, 2.8 Å apart.", "This is the lowest state found from nine collinear starts. The list's distances and energies, per Fe, are from rougher runs with fewer k-points, on the structure relaxed from parallel spins. With the two compared states relaxed and with the full k-points, this state lies 33 meV per Fe below parallel spins. The list leaves out further states, from −17.6 up.", "The electrons with a U may settle in several states, and this is the lowest that a search found in this cell."]}}